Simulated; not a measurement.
{"formula": "Ni3Pt", "space_group": "P4/mmm", "property": "plasma frequency and Fermi velocity", "method": {"name": "r²SCAN", "program": "The DFT code and BoltzTraP2 26.3.1", "known_error": "In our tests on 28 metals, its plasma frequencies missed the measured ones by 13% in the median and were mostly too high, most of all in the magnets Fe and FeSn, at 1.7 and 2.6 times the measured."}, "notes": ["BoltzTraP2 interpolated the bands from 2394 irreducible k-points. The sums over the Fermi surface are at 300 K, without spin–orbit coupling. The plasma frequency is Drude's, unscreened. All electrons are taken to have one mean free path λ, which isn't calculated. Correlations that make electrons heavier are left out.", "These are the figures of the magnetic order that is given, and can change much with that order.", "The remaining notes are on the crystal's structure and ground state.", "r²SCAN can give a metal moments that are too large, or that the real one lacks, and can choose the wrong order."], "structure": {"cell": {"a": 2.628, "c": 6.896}, "sites": [["Ni", "1a", 0, 0, 0], ["Ni", "2h", 0.5, 0.5, 0.2318], ["Pt", "1b", 0, 0, 0.5]], "relaxed_in": "r²SCAN", "starting_structure": "a calculated one from the Alexandria database"}, "values": {"plasma_frequency_eV": 6.92, "rms_fermi_velocity_1e5_m_per_s": 4.03, "resistivity_times_mean_free_path_1e-16_ohm_m2": 5.28, "lowest_plasma_frequency_eV": 6.33, "highest_plasma_frequency_eV": 7.19, "resistivity_times_mean_free_path_along_best_axis_1e-16_ohm_m2": 4.86, "resistivity_times_mean_free_path_along_worst_axis_1e-16_ohm_m2": 6.36, "spin_polarisation_of_current_percent": 20}, "ground_state": {"method": "r²SCAN", "program": "dft", "energy_above_hull_meV_per_atom": 69, "magnetic_order": "ferromagnetic"}, "notes_on_the_results": {"notes": ["The plasma frequency is 7.19 eV in the ab plane and 6.33 along c, with a root mean square of 6.92.", "The resistivity times λ is 4.86 × 10⁻¹⁶ Ω m² in the ab plane and 6.36 along c, with a harmonic mean of 5.28.", "The mean plasma frequency is 5.35 eV for the majority spin and 4.38 eV for the minority spin, which add in squares. In these sums the two spins have 0.17 and 1.17 states per eV and atom, with root-mean-square velocities of 8.75 and 2.73 × 10⁵ m/s. With one relaxation time, the current's spin polarisation is 20%, in favour of the majority spin.", "The remaining notes are on the crystal's structure and ground state.", "The crystal lies 69 meV per atom above another structure of this formula, one from the Materials Project in space group Pm-3m."]}, "run_times": {"this_property": ["r²SCAN single point with band energies, 10 runs (4 atoms, 4,332 k-points, spin-polarised): from 12 s (bands at 385 k-points) to 18 s (bands at 320 k-points) on 16 vCPUs (AMD EPYC), summing to 2.5 min.", "BoltzTraP2, band interpolation and Boltzmann transport, 4 runs (4 atoms, 15 bands): from 28 s (164 irreducible k-points) to 88 s (2,394 irreducible k-points) on 4 vCPUs (AMD EPYC), summing to 3.4 min.", "Together these used 54 vCPU-minutes."]}}